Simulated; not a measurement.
{"formula": "BaZrS3", "space_group": "Pnma", "property": "effective masses", "method": {"name": "r²SCAN+rVV10 without spin–orbit coupling or phonons, as the bare bands' conductivity masses, averaged over each edge's carriers at 300 K", "program": "The DFT code and BoltzTraP2 26.3.1", "known_error": "In our tests against HSE06 with spin–orbit coupling, r²SCAN's mean masses were 8% off for the electrons of 12 semiconductors and 13% off for the holes of nine, which were mostly too light."}, "notes": ["A carrier's mass is the harmonic mean over directions.", "The distance to the next band is the least at one k-point, among the states within 0.1 eV of the edge.", "The remaining notes are on the crystal's structure and ground state.", "The gap in r²SCAN+rVV10 is typically 20 to 30% too narrow, by our tests."], "structure": {"cell": {"a": 7.098, "b": 9.993, "c": 7.012}, "sites": [["Ba", "4c", 0.0464, 0.25, 0.4902], ["Zr", "4a", 0, 0, 0], ["S", "4c", 0.4951, 0.25, 0.5629], ["S", "8d", 0.2108, 0.5328, 0.7108]], "relaxed_in": "r²SCAN+rVV10", "starting_structure": "a calculated one from the Materials Project"}, "values": {"electron_mass_mₑ": 0.4, "electron_masses_by_direction_mₑ": {"along b": 0.26, "along a": 0.53, "along c": 0.58}, "electron_density_of_states_mass_mₑ": 0.52, "effective_density_of_conduction_states_at_300_K_per_cm3": 9.5e+18, "conduction_bottom_at": "Γ", "distance_to_the_next_conduction_band_eV": 0.02, "hole_mass_mₑ": 1.7, "hole_masses_by_direction_mₑ": {"along b": 1.5, "along c": 1.8, "along a": 1.8}, "hole_density_of_states_mass_mₑ": 3.4, "effective_density_of_valence_states_at_300_K_per_cm3": 1.6e+20, "valence_top_at": "Γ", "distance_to_the_next_valence_band_eV": 0.0}, "ground_state": {"method": "r²SCAN+rVV10", "program": "dft", "energy_above_hull_meV_per_atom": 0, "magnetic_order": "none"}, "run_times": {"this_property": ["r²SCAN+rVV10 single point with band energies, 6 runs (20 atoms, 24 k-points): from 7 s (bands at 30 k-points) to 81 s (bands at 320 k-points) on 16 vCPUs, summing to 4.0 min.", "BoltzTraP2, band interpolation and Boltzmann transport (20 atoms, 13 bands, 681 irreducible k-points): 14 s on 4 vCPUs (AMD EPYC).", "Together these used 64 vCPU-minutes."]}}